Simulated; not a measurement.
{"formula": "MnCo5Ga6", "space_group": "Immm", "property": "altermagnetism and spin splitting", "method": {"name": "r²SCAN", "program": "dft", "known_error": "Its classing of a given order agreed with a second analysis for all 137 antiferromagnets in our tests, so it is as sure as the calculated order and structure."}, "notes": ["The remaining notes are on the crystal's structure and ground state.", "r²SCAN puts the magnetic metals Cr, Fe and Co too low in energy beside many of their compounds, so one that has been made can seem unstable, most of all where that element is among its competing phases.", "r²SCAN can give a metal moments that are too large, or that the real one lacks, and can choose the wrong order."], "values": {"is_altermagnet": false, "largest_spin_moment_within_a_sphere_μB": 3.36}, "structure": {"cell": {"a": 4.052, "b": 5.873, "c": 12.152}, "sites": [["Mn", "2a", 0, 0, 0], ["Co", "2d", 0.5, 0, 0.5], ["Co", "4i", 0, 0, 0.3302], ["Co", "4j", 0.5, 0, 0.1579], ["Ga", "4h", 0, 0.2327, 0.5], ["Ga", "8l", 0, 0.2595, 0.1714]], "relaxed_in": "r²SCAN", "starting_structure": "a calculated one from the Alexandria database"}, "ground_state": {"method": "r²SCAN", "program": "dft", "energy_above_hull_meV_per_atom": 42, "magnetic_order": "antiferromagnetic"}, "notes_on_the_results": {"notes": ["In the calculated order, spins are parallel out to 4.01 Å, and opposed in 2/3 of the Co2–Co2 pairs at 4.06 Å and in all of the Co2–Mn pairs at 4.12 Å. That leaves out the Co atoms with smaller moments. An element's sites are numbered as they come in the structure. The real crystal's pattern can be another.", "It isn't an altermagnet, since a translation takes one spin's atoms to the other's, which makes the two spins' bands the same at every k-point. None of the orders that were searched is one."]}}